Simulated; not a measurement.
{"formula": "AmS", "space_group": "Fm-3m", "property": "band gap", "method": {"name": "HSE06, without phonons or spin–orbit coupling", "program": "dft"}, "notes": ["HSE06 exaggerates a metal's splitting of the spins, and can make a half-metal of one that really has no such gap, or no moments.", "The calculation keeps the crystal's symmetry, so it could miss a gap that needs orbitals or charges to order, or atoms to pair.", "The remaining notes are on the crystal's structure and ground state.", "Nearly all the compounds of Am from which the hull is built are copies of like elements' compounds, so a missing competing phase is likelier than usual.", "A partly filled 5f shell has several states in r²SCAN, and a calculation can end in one that is up to 0.1 eV per atom above the lowest, with another gap and another ranking of the magnetic orders. In our tests, r²SCAN's volumes for metals with moments on americium ran from 4 to 15% too large. In our tests against measurement, r²SCAN bound trivalent americium too weakly, by about 0.8 eV for each Am atom, and tetravalent by 0.4. So it can make americium divalent where it really isn't.", "The ground state's moments on americium are the spins alone, without the orbital moments that spin–orbit coupling brings. In trivalent americium, the usual kind, the orbital moment cancels the spin, so americium may really have no moment.", "DFT can miss strong correlation in the 5f bands of americium, so the real states at the Fermi level may be quite different.", "r²SCAN can give a metal moments that are too large, or that the real one lacks, and can choose the wrong order."], "caution": "Some of these results are doubtful; see the notes after them.", "structure": {"cell": {"a": 5.788}, "sites": [["Am", "4a", 0, 0, 0], ["S", "4b", 0.5, 0.5, 0.5]], "relaxed_in": "r²SCAN", "starting_structure": "a guess, made by putting other elements into another crystal's structure, with its cell estimated from like compounds, by learned potentials and a fit to DFT's volumes"}, "values": {"band_gap_eV": 0.0, "gap_of_one_spin_eV": 3.45}, "ground_state": {"method": "r²SCAN", "program": "dft", "energy_above_hull_meV_per_atom": 0, "band_gap_eV": 0.0, "band_gap_with_spin_orbit_eV": 0.0, "magnetic_order": "ferromagnetic"}, "notes_on_the_results": {"notes": ["It is a half-metal in HSE06: the minority spin has a gap of 3.45 eV, with the Fermi level about 3.1 eV above the gap's lower edge.", "In r²SCAN it isn't a half-metal.", "The remaining notes are on the crystal's structure and ground state.", "Spin–orbit coupling takes the ground state's density of states at the Fermi level from 0.33 to 0.42 per eV per atom."], "on_the_method": {"known_error": "In our tests HSE06 and r²SCAN disagreed on which magnets are half-metals, as on Co₂MnSi and Co₂FeSi, and we have no test of one spin's gap against measurement."}}, "run_times": {"this_property": ["HSE06 single point with band energies, 2 runs (2 atoms, 7×7×7 k-mesh, bands at 4 k-points, spin-polarised): 33 to 39 s each on 16 vCPUs (Intel Xeon).", "PBEsol+U single point, 3 runs (2 atoms, 4×4×4 k-mesh, spin-polarised): 2 s each on 4 vCPUs (Intel Xeon), summing to 6 s.", "PBEsol+U search for the lowest filling of the orbitals (2 atoms, 4×4×4 k-mesh, spin-polarised, light settings): 1 s on 4 vCPUs (Intel Xeon).", "Together these used 20 vCPU-minutes."]}}